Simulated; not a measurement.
{"formula": "YbSe", "space_group": "Fm-3m", "property": "relaxed structure and ground state", "method": {"name": "RPBE", "program": "dft", "in_general": "The crystal is relaxed with density functional theory in a plane-wave PAW code, using RPBE, a GGA functional, with spin. DFT starts from a learned potential's guess (PET-MAD or PET-OMat) where that lies near the starting structure, and from the starting structure too where the guess goes far. A few collinear magnetic orders are tried wherever a moment survives, and the relaxation keeps the starting symmetry unless such an order lowers it. All this is at 0 K, for perfectly ordered crystals, without zero-point energy, spin–orbit coupling, a Hubbard U or long-range dispersion forces."}, "notes": ["Yb's 4f electrons are in the valence. Functionals often place such levels poorly, and we haven't tested RPBE on them."], "values": {"volume_Å3_per_atom": 26.42, "density_g_per_cm3": 7.92, "formation_energy_eV_per_atom": -1.834, "band_gap_eV": 0.0, "magnetic_order": "none"}, "structure": {"cell": {"a": 5.957}, "sites": [["Yb", "4a", 0, 0, 0], ["Se", "4b", 0.5, 0.5, 0.5]], "relaxed_in": "RPBE", "starting_structure": "a measured one from the Crystallography Open Database", "before_relaxation": {"space_group": "Fm-3m", "cell": {"a": 5.867}, "sites": [["Yb", "4a", 0, 0, 0], ["Se", "4b", 0.5, 0.5, 0.5]]}}, "measured": ["Measured at an unlisted temperature: a = 5.867 Å (Wyckoff, Crystal Structures, volume 1, 1963; COD 9008774). The relaxed volume is 4.7% larger."], "notes_on_the_results": {"notes": ["Relaxed YbSe: space group Fm-3m, 2 atoms in the primitive cell, 26.42 Å³ per atom, 7.92 g/cm³", "Neighbours: Yb has 6 Se at 2.98 Å [YbSe₆ octahedron]. Se has 6 Yb at 2.98 Å.", "Formation energy: −1.834 eV per atom, from fcc Yb (space group Fm-3m) and trigonal Se (space group P3_121).", "Magnetism: no moments. No lower state came from starting with parallel spins.", "Band gap (RPBE): none, so it is a metal. The density of states at the Fermi level, averaged over about 0.1 eV, is 0.43 per eV per atom."]}, "run_times": {"this_calculation": ["RPBE single point, 4 runs (2 atoms): from 2 s (6×6×6 k-mesh, spin-polarised) to 4 s (1,024 k-points, spin-polarised, light settings) on 4 vCPUs (AMD EPYC), summing to 10 s.", "RPBE relaxation, 2 runs (2 atoms): 6 s (12×12×12 k-mesh, 4 steps) and 7 s (16×16×16 k-mesh, 3 steps) on 4 vCPUs (AMD EPYC).", "RPBE single point with band energies (2 atoms, 1,024 k-points, bands at 145 k-points): 2 s on 4 vCPUs (AMD EPYC).", "Together these used 1.7 vCPU-minutes."]}}